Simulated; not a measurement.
{"title": "Diffusion of Os through IrO₂, by Ir vacancies", "series": ["Guests in IrO₂, on the Ir site", "Os in conducting borides, oxides and phosphides, on a metal's site"], "method": "Plane-wave PAW DFT in our DFT code, in a neutral periodic cell of the ideal crystal, of fixed size, at 0 K, with no zero-point energy or spin–orbit coupling. The learned potential PET-MAD-S 1.6 proposed starting structures, and gives none of the values. r²SCAN relaxed them with quicker settings: a 2×2×2 k-mesh, a smearing of 0.2 eV, coarser grids, larger cores for a host's late metals, and plane waves that fade out around 390 eV. r²SCAN's energies are single points at those structures, on a 5×5×5 mesh (interpolated from a coarser one) with that cutoff at 570 eV and a search for lower electronic and magnetic states, and are extrapolated from a smearing of 0.1 eV to none. PBEsol, RPBE and optB86b-vdW gave single points on the coarse mesh, with spin only where r²SCAN has moments and with those structures stretched to each one's own lattice, and take r²SCAN's correction for the mesh.", "search": "The potential found 22 forms and tried 131 paths between them. r²SCAN then made 19 relaxations, screened the saddles that could matter by single points, and made 14 climbing-image elastic bands, from bent starts. No saddle's vibrations were calculated. The search allows one vacancy, within 5.7 Å of the guest, and at most one host atom on a wrong site, so it leaves out clusters of vacancies. This is diffusion through the perfect lattice, while in a real film grain boundaries are often much faster.", "definitions": "The migration barrier is the highest saddle of the lowest path found on which the guest can travel without end, over the defect's lowest form. The pair has to travel as a whole, so the vacancy must also get round the guest, or leave it and come back. A binding energy is positive where the two attract. The activation energies are the highest saddle over the lone guest on its site, with and without the cost of making the vacancy, and hold at low temperature while few guests are paired. But where a vacancy costs less than the binding energy, most guests on these sites are paired in equilibrium, so the one with equilibrium vacancies counts from the pair, and equals the migration barrier. Clusters aren't allowed for. A guest that prefers another sort of site has to pay that difference too. A removed host atom goes to a reservoir at either of two limits. Each is where the host meets that pure element (face-centred cubic Ir; O₂ gas) or, if that comes first, where the other element's vacancies cost nothing. Each method has its own limits, which are named as in r²SCAN. These are outer bounds, which ignore antisites, the host's other compounds and any that the guest would form. A relaxation volume is by how much the defect would swell the crystal at a fixed shape (which the bulk modulus also assumes), and directions are on the conventional cell's three axes.", "known_errors": "Against measurements, the main method's activation energies with equilibrium vacancies, taken at a pure element's chemical potential or midway between the two and not at these records' narrower limits, were 51% off on average (2.25 eV, and at worst 101% too high, for Mo in MoSi₂) for 10 cases in TiC, ZrC, NbC, NiAl, MoSi₂, TiSi₂, CoSi₂ and TiN, and 9 were too high. That misses our mark for the values. The other functionals erred alike. The cell's size and the search's limits explain a part. The rest, which wasn't tested, is probably that real samples are off stoichiometry, and diffuse by clusters of defects or along boundaries. So diffusion in a real film may be many decades faster. The barrier wasn't checked apart from the other terms. In tests, a final mesh 1.6 times as dense moved 9 barriers by 0.01 eV on average (0.4% of their size, and 0.03 eV at most), and 21 vacancies' formation energies by 0.03 eV on average (1.4% of their size, and 0.13 eV at most). Cells of twice the size moved 14 barriers by 0.09 eV on average (3.0% of their size, and 0.39 eV at most), and 12 vacancies' formation energies by 0.07 eV on average (2.3% of their size, and 0.29 eV at most). VASP in our DFT code's place moved 7 barriers by 0.01 eV on average (0.3% of their size, and 0.02 eV at most), and 4 vacancies' formation energies by 0.01 eV on average (0.3% of their size, and 0.02 eV at most). The search can miss a lower path or form. Of 53 routes that a test searched again, twice as hard and with other potentials, 4 ended with a saddle or a resting form over 0.1 eV lower, and 2 with one that much higher, by up to 23% of the barrier. Binding energies are less sure in proportion. The denser mesh moved 7 of them by 0.03 eV on average (9% of their size, and 0.06 eV at most), and the larger cells moved 10 by 0.04 eV (10%, and 0.14 eV at most).", "host": {"name": "IrO₂", "structure": "rutile", "space_group": "P4_2/mnm (136)", "r²SCAN lattice constants, Å": [4.488, 4.488, 3.161], "r²SCAN bulk modulus, GPa": 305, "supercell": "144 sites, at least 12.69 Å from their images", "formation energy, eV per atom": {"r²SCAN": -0.95, "PBEsol": -0.88, "RPBE": -0.61, "optB86b-vdW": -0.95}, "r²SCAN mean Bader charges, e": {"Ir": 1.86, "O": -0.93}, "r²SCAN chemical potentials, in eV from the pure elements'": {"Ir-rich": {"Ir": 0.0, "O": -1.43}, "O-rich": {"Ir": -2.86, "O": 0.0}}}, "values": {"migration barrier, eV": {"r²SCAN": 5.2, "PBEsol": 5.12, "RPBE": 4.52, "optB86b-vdW": 4.93}, "vacancy's formation energy, eV": {"against pure Ir": {"r²SCAN": 3.88, "PBEsol": 2.99, "RPBE": 2.2, "optB86b-vdW": 3.08}, "Ir-rich": {"r²SCAN": 3.88, "PBEsol": 2.99, "RPBE": 2.2, "optB86b-vdW": 3.08}, "O-rich": {"r²SCAN": 1.02, "PBEsol": 0.34, "RPBE": 0.38, "optB86b-vdW": 0.24}}, "activation energy with equilibrium vacancies, eV": {"Ir-rich": {"r²SCAN": 8.53, "PBEsol": 7.64, "RPBE": 6.23, "optB86b-vdW": 7.59}, "O-rich": {"r²SCAN": 5.68, "PBEsol": 5.12, "RPBE": 4.52, "optB86b-vdW": 4.93}}, "binding energy of the lowest pair, eV": {"r²SCAN": 0.55, "PBEsol": 0.47, "RPBE": 0.49, "optB86b-vdW": 0.42}, "activation energy at a fixed concentration of vacancies, eV": {"r²SCAN": 4.66, "PBEsol": 4.65, "RPBE": 4.03, "optB86b-vdW": 4.51}, "r²SCAN binding energy of a pair 5.71 Å apart, partly with the quicker settings, eV": -0.04, "the path's highest hop that moves the guest": {"in which": "the guest moves 2.24 Å", "its top over the lowest pair, eV": {"r²SCAN": 5.2, "PBEsol": 5.12, "RPBE": 4.52, "optB86b-vdW": 4.93}}, "directions": "That barrier is for travel in all three dimensions.", "agreement": "r²SCAN, PBEsol, RPBE and optB86b-vdW put the migration barrier from 4.52 to 5.20 eV, a spread of 13% of r²SCAN's value."}, "rates": {"about": "Each is log₁₀ of a rate in s⁻¹, as ν exp(−E/kT) with that functional's energy. ν is 5.1 THz, the frequency in a sine-shaped well of the limiting hop's r²SCAN height, length and mass. That leaves out the entropy and the number of equivalent hops, which can add two or more decades, and an error of 0.1 eV is 0.75 decades at 400 °C.", "one pair's passages over the highest saddle": {"100 °C": {"r²SCAN": -57.6, "PBEsol": -56.4, "RPBE": -48.3, "optB86b-vdW": -53.9}, "400 °C": {"r²SCAN": -26.2, "PBEsol": -25.6, "RPBE": -21.1, "optB86b-vdW": -24.2}, "800 °C": {"r²SCAN": -11.7, "PBEsol": -11.3, "RPBE": -8.5, "optB86b-vdW": -10.5}}}, "the lowest form, in r²SCAN": {"form": "The guest is on a site of Ir, 0.09 Å from its centre. Empty site: Ir (3.1 Å from the guest).", "guest's nearest atoms' distances, Å": {"O": [1.82, 1.82, 1.96, 1.96, 2.0, 2.0]}, "guest's Bader charge, e": 2.44, "guest's Bader volume, Å³": 10.5, "guest's moment, μB": 0.0, "relaxation volume, Å³": -2.0, "atoms around the guest (x y z from it, Å)": "O 0.93 -0.93 1.25; O -0.93 0.93 1.25; O 1.38 1.38 -0.07; O -1.38 -1.38 -0.07; O 0.85 -0.84 -1.61; O -0.85 0.84 -1.61; Ir 0.00 0.00 -3.23; O 1.43 -3.15 -0.10; O 3.15 -1.43 -0.10; O -1.43 3.15 -0.10; O -3.15 1.43 -0.10"}, "the highest saddle, in r²SCAN": {"on a hop in which": "the guest moves 2.24 Å", "guest's nearest atoms' distances, Å": {"O": [1.68, 1.86, 1.9]}, "guest's Bader charge, e": 1.97, "guest's Bader volume, Å³": 14.6, "guest's moment, μB": 0.81, "relaxation volume, Å³": 3.7, "atoms around the guest (x y z from it, Å)": "O 0.62 1.07 -1.14; O 0.05 -1.65 0.85; O -1.71 0.20 0.81; O 0.57 0.72 2.31; Ir -0.79 -0.64 2.41; O 0.20 -1.40 -2.45; O 2.87 0.20 0.68; O -1.59 0.33 -2.48; O -2.14 -2.00 -0.86; O 0.07 3.07 0.69; O 2.34 -1.96 -0.87; Ir 1.54 -2.91 0.72; O -2.10 2.51 -0.89; Ir 1.63 1.80 -2.52"}, "path": {"about": "Energies here are r²SCAN's with the quicker settings, over form A, which is the lowest with the final ones. These hops can be repeated without end, and each round advances the guest by 2.24 Å along [1 0 0] on average.", "forms": {"A": {"energy, eV": 0.0, "form": "The guest is on a site of Ir, 0.09 Å from its centre. Empty site: Ir (3.1 Å from the guest)."}, "B": {"energy, eV": 2.41, "form": "The guest is on a site of Ir, 0.04 Å from its centre. Empty or shared sites: Ir (3.2 Å from the guest), Ir (3.6 Å from the guest). An atom of Ir (3.4 Å from the guest) lies off the sites, 1.84 Å from an atom of O."}, "C": {"energy, eV": 0.52, "form": "The guest is on a site of Ir, 0.04 Å from its centre. Empty site: Ir (3.5 Å from the guest)."}, "D": {"energy, eV": 2.31, "form": "The guest lies off the sites, 1.41 Å from the nearest. Empty sites: Ir (1.4 Å from the guest), Ir (2.3 Å from the guest)."}, "E": {"energy, eV": 0.16, "form": "The guest is on a site of Ir, 0.07 Å from its centre. Empty site: Ir (3.5 Å from the guest)."}, "F": {"energy, eV": 2.84, "form": "The guest is on a site of Ir, 0.1 Å from its centre. Empty or shared sites: Ir (3.2 Å from the guest), Ir (3.6 Å from the guest). An atom of Ir (2.6 Å from the guest) lies off the sites, 1.84 Å from an atom of O."}}, "hops": [{"from": "A", "to": "B", "in which": "an atom of Ir moves 2.37 Å", "top, eV": 5.02}, {"from": "B", "to": "C", "in which": "an atom of Ir moves 1.32 Å", "top, eV": 3.51}, {"from": "C", "to": "D", "in which": "the guest moves 1.4 Å", "top, eV": 3.11}, {"from": "D", "to": "E", "in which": "the guest moves 2.24 Å", "top, eV": 5.24}, {"from": "E", "to": "F", "in which": "an atom of Ir moves 2.34 Å", "top, eV": 5.14}, {"from": "F", "to": "A", "in which": "an atom of Ir moves 1.34 Å", "top, eV": 3.42}]}, "run_times": ["r²SCAN relaxation of the perfect supercell, in our DFT code (144 atoms): 59 s on 16 vCPUs (AMD EPYC).", "r²SCAN single points at the full cutoff, on the fine mesh with a search for lower electronic states, and on the coarse mesh, in our DFT code, 2 runs (143 to 144 atoms): 539 to 2,387 s each on 32 vCPUs (AMD EPYC).", "single points in PBEsol, RPBE, optB86b-vdW, in our DFT code, 2 runs (143 to 144 atoms): 159 to 240 s each on 8 vCPUs (AMD EPYC).", "relaxations of a reference crystal or molecule in each functional, in our DFT code, 8 runs (1 to 6 atoms): 8 to 46 s each on 8 vCPUs (AMD EPYC).", "a search for forms and paths with the learned potential PET-MAD-S 1.6, which only proposes structures (143 atoms): 4,134 s on 8 vCPUs (AMD EPYC).", "a stretch of the search for the lowest path, which is many r²SCAN relaxations and elastic bands, in our DFT code (143 atoms): 1,633 s on one H100.", "r²SCAN single points at the full cutoff, on the fine mesh with a search for lower electronic states, and on the coarse mesh, in our DFT code, 5 runs (143 to 144 atoms): 63 to 171 s each on one H100.", "single points in PBEsol, RPBE, optB86b-vdW, in our DFT code, 2 runs (143 to 144 atoms): 11 to 142 s each on one H100.", "a search for single sites' forms with the learned potential PET-MAD-S 1.6, which only proposes structures, 2 runs (143 to 144 atoms): 195 to 1,328 s each on 4 vCPUs (AMD EPYC).", "r²SCAN relaxations of one site, in our DFT code, 2 runs (143 to 144 atoms): 71 to 265 s each on 8 vCPUs (AMD EPYC, AMD EPYC 9755)."]}